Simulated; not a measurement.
{"formula": "B", "space_group": "Pnnm", "property": "Seebeck coefficient against doping and temperature", "of": {"carriers": "electrons"}, "method": {"name": "Boltzmann equation at a constant relaxation time, on HSE06's bands with spin–orbit coupling, as our own script fitted them to its levels and r²SCAN's", "program": "The DFT code and BoltzTraP2 26.3.1"}, "notes": ["BoltzTraP2 interpolated the bands from 469 k-points that symmetry leaves distinct, and misses further points near the edges by about 1 meV.", "Each mass is that of one parabolic band with as many electrons and the same conductivity or Seebeck coefficient.", "The values without an axis are for grains of all orientations side by side.", "While one sign of carrier conducts, the coefficient depends on how the relaxation time changes with energy, and not on its length. The second set of values has scattering in proportion to the density of states, which in doped crystals missed measurements by more, nearly always falling short, and sometimes had the wrong sign.", "The highest power factor is sought among the dopings of 10¹⁷ to 10²¹ per cm³ that give the coefficient the carriers' own sign, and leave the Fermi level within 0.5 eV of the gap.", "Doping only moves the Fermi level in the static crystal's bands, which is crude at 10²¹ per cm³. Phonon drag and polarons are left out, and whether the crystal can be so doped or so heated isn't calculated.", "The remaining notes are on the crystal's structure and ground state.", "A real form can lie above another if it is made at high pressure or temperature. DFT can also misrank two forms, as r²SCAN puts rutile above anatase, and hcp Co above bcc.", "The gap in r²SCAN is typically 20 to 30% too narrow, by our tests."], "caution": "Some of these results are doubtful; see the notes after them.", "values": {"net_doping_per_cm3": [1e+18, 1e+19, 1e+20, 1e+21], "seebeck_coefficient_microvolt_per_K": {"300 K": [-564, -367, -182, -51], "600 K": [-655, -457, -263, -94], "900 K": [-704, -506, -310, -128]}, "seebeck_coefficient_with_scattering_by_density_of_states_microvolt_per_K": {"300 K": [-508, -312, -135, -26], "600 K": [-602, -405, -214, -57], "900 K": [-653, -455, -260, -84]}, "seebeck_coefficient_by_axis_microvolt_per_K": {"a": {"300 K": [-542, -345, -157, -27], "600 K": [-618, -420, -225, -58], "900 K": [-663, -465, -268, -90]}, "b": {"300 K": [-568, -371, -184, -52], "600 K": [-658, -460, -265, -93], "900 K": [-704, -506, -309, -123]}, "c": {"300 K": [-568, -371, -185, -53], "600 K": [-659, -461, -267, -98], "900 K": [-709, -511, -314, -132]}}, "conductivity_over_relaxation_time_1e18_per_ohm_m_s": {"300 K": [0.055, 0.55, 5.4, 48], "600 K": [0.051, 0.51, 5.1, 45], "900 K": [0.047, 0.47, 4.7, 42]}, "conductivity_over_relaxation_time_by_axis_1e18_per_ohm_m_s": {"a": {"300 K": [0.022, 0.22, 2.0, 10], "600 K": [0.016, 0.16, 1.5, 9.2], "900 K": [0.012, 0.12, 1.2, 8.0]}, "b": {"300 K": [0.026, 0.26, 2.5, 24], "600 K": [0.025, 0.25, 2.4, 22], "900 K": [0.023, 0.23, 2.3, 20]}, "c": {"300 K": [0.12, 1.2, 12, 110], "600 K": [0.11, 1.1, 11, 100], "900 K": [0.11, 1.1, 11, 97]}}, "fermi_level_above_the_conduction_band_bottom_eV": {"300 K": [-0.1, -0.04, 0.03, 0.19], "600 K": [-0.27, -0.15, -0.02, 0.18], "900 K": [-0.45, -0.27, -0.08, 0.16]}, "conductivity_mass_in_electron_masses": {"300 K": [0.51, 0.51, 0.52, 0.59], "600 K": [0.55, 0.55, 0.56, 0.63], "900 K": [0.6, 0.6, 0.6, 0.68]}, "seebeck_mass_in_electron_masses": {"300 K": [1.7, 1.7, 1.8, 1.7], "600 K": [1.7, 1.7, 1.7, 1.7], "900 K": [1.7, 1.7, 1.7, 1.6]}, "highest_power_factor_over_relaxation_time_1e10_W_per_m_K2_s": {"300 K": 19, "600 K": 47, "900 K": 72}, "doping_at_that_power_factor_per_cm3": {"300 K": 2e+20, "600 K": 4e+20, "900 K": 6e+20}, "seebeck_coefficient_at_that_power_factor_microvolt_per_K": {"300 K": -134, "600 K": -152, "900 K": -161}, "gap_of_these_bands_eV": 2.21}, "structure": {"cell": {"a": 5.032, "b": 5.6, "c": 6.935}, "sites": [["B", "4g", 0.1479, 0.2292, 0], ["B", "4g", 0.3302, 0.9807, 0], ["B", "4g", 0.3357, 0.4924, 0], ["B", "8h", 0.1531, 0.4072, 0.2081], ["B", "8h", 0.1606, 0.7192, 0.1253]], "relaxed_in": "r²SCAN", "starting_structure": "a calculated one from the Materials Project"}, "ground_state": {"method": "r²SCAN", "program": "dft", "energy_above_hull_meV_per_atom": 29, "magnetic_order": "none"}, "notes_on_the_results": {"notes": ["The bands are r²SCAN's, corrected by a fit to HSE06's own levels at 69 k-points. Near the edges the fit misses a point that is left out of it by about 10 meV, on average.", "The bands have a gap of 2.21 eV, against a gap of 1.62 eV in r²SCAN with spin–orbit coupling.", "Within 0.3 eV of their bottom, the conduction bands have minima at a point near k = (0.15, 0.36, 0.5) (4 valleys). Here k is in the reciprocal axes of the conventional cell. Near the valence band's top the fit misses one of HSE06's own levels by 39 meV. Valleys with a barrier of under 15 meV between them count as one.", "The remaining notes are on the crystal's structure and ground state.", "Another structure of this formula, a measured one (COD 9017847) in space group R-3m, lies 29 meV per atom below the crystal."], "on_the_method": {"known_error": "In our only tests with gaps over 1 eV in r²SCAN, on three oxides and TiCoSb, whose gaps reach 2.2 eV, it fell short of all 14 measured coefficients, typically by a third."}}, "run_times": {"this_property": ["r²SCAN+SOC single point with band energies, 9 runs (28 atoms, 48 k-points): from 8 s (bands at 4 k-points) to 28 s (bands at 127 k-points) on 16 vCPUs (AMD EPYC), summing to 2.6 min.", "Gaussian-process model of a hybrid's correction to the bands, 4 runs: 1 to 2 s each on 4 vCPUs (AMD EPYC), summing to 6 s.", "HSE06+SOC single point with band energies, 3 runs (28 atoms, 24 k-points, light settings): from 76 s (bands at 18 k-points) to 2.8 min (bands at 23 k-points) on 16 vCPUs (AMD EPYC), summing to 5.4 min.", "BoltzTraP2, band interpolation and Boltzmann transport (28 atoms, 8 bands, 469 irreducible k-points): 14 s on 4 vCPUs (AMD EPYC).", "BoltzTraP2, band interpolation and search for valleys (28 atoms, 8 bands, 469 irreducible k-points): 11 s on 4 vCPUs (AMD EPYC).", "Together these used 2.2 vCPU-hours."]}}